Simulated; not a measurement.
{"film": "amorphous SiOCN with 11% H", "guest": "Na", "charge": "+1", "method": "Plane-wave PAW DFT in our DFT code, at Γ, in fixed periodic cells with one added atom of the guest. Many starts were proposed by a learned potential, and r²SCAN found every structure here, with a cutoff of 330 eV, coarse grids and a held total spin. Energies are single points at those structures, with a free spin and the program's search for lower electronic states, in r²SCAN, r²SCAN+rVV10 and PBEsol at 570 eV, and in HSE06 and DD-PBE0 at 510 eV. (The cutoffs are smooth, and the program's warnings quote their upper ends, 10% higher.) Another method may prefer another site, spin or path than r²SCAN's. DD-PBE0 is PBE0 with 1/ε∞ of exact exchange, here 0.36. A full shell with a wide gap was tested for a magnetic state only in r²SCAN. There is no spin–orbit coupling, and no thermal or zero-point term. A cell's highest filled and lowest empty Kohn–Sham levels are given where they lie at the guest, shifted for its images, which can put them outside the gap.", "cells": "The film is modelled by 5 periodic cells, with no surface, which were chosen from 12 for a low energy and a wide gap. Each was built from chosen groups, with no dangling bond, by Wooten, Winer and Weaire's bond switching on our own rough springs, at a chosen 2.25 g/cm³, so its chemistry is assumed, and a deposited film has more defects. The learned potential PET-MAD-S 1.6 then relaxed each, with or without a brief anneal, and kept whichever of 40 or more local disturbances lowered it, and r²SCAN+rVV10 relaxed it to zero stress. This record uses 3 of them.", "check_against_measurements": "This film and charge haven't been checked. In the method's main check, which it missed, singly charged ions' barriers in SiO₂ and As₂Se₃ were about a quarter too low. Six looser comparisons were from 56% too low to 31% too high, and four disputed or doubtful measurements were missed by factors of 2 to 9.", "known_errors": "Cells' barriers scatter by a median 21% of their mean. A missed chain leaves a barrier too high, and a missed site too low. Searched twice as hard from another seed, 11 barriers under 2.8 eV moved by a mean of 7% (37% at worst). Higher ones are usually too high: 11 moved by a mean of 12% (39% at worst), mostly downwards. The RPA, at r²SCAN's structures, differed from 113 full shells' barriers by a mean of 4%, and VASP's r²SCAN from 14 barriers by 1%. In cells four times as large, 9 barriers at charge +1 moved by a mean of 1.4%, and 3 other saddles weren't found again. Real films have rarer and deeper traps, and other defects, than a few small cells do.", "film_alone": {"atoms_in_a_cell": {"Si": 40, "O": 40, "N": 18, "C": 10, "H": 14}, "density_g_per_cm3": 2.35, "r²SCAN_permittivity_at_Γ_as_a_median_of_three_cells": {"static": 4.79, "optical": 2.75}, "gap_at_Γ_eV": {"r²SCAN": 4.75, "r²SCAN+rVV10": 4.66, "PBEsol": 4.15, "HSE06": 5.63, "DD-PBE0": 7.36}}, "definitions": "A cell's barrier is the highest top on the lowest chain of hops found that takes the guest from its lowest site to a site at least 10 Å away, and counts from the lowest site. The search, in r²SCAN, pulled the guest from the low sites in many directions, ran elastic bands between some of them, converged the saddles that mattered, and relaxed to both sides of each. The other methods were run only at the first site and r²SCAN's one or two highest tops, so they can miss their own highest. It's that atom's own barrier, with no field and no other defect. The charge is the whole cell's, and the barrier has no correction for its images. The film's strain energy is that of its atoms as they stand, with the guest taken away, over the untouched film. Its lasting change compares the last site with the first, each emptied and relaxed. Two of the film's atoms count as bonded up to 0.33 Å over their covalent radii's sum, unless both are Si, Ge, B or P and they share two or more N, O or C neighbours. A bond is listed as broken or made only if their distance also changes by over 0.5 Å, and a metal's contacts with metals, Si or Ge aren't listed.", "this_charge's_mean_energy_over_the_stablest_at_mid-gap_eV": {"r²SCAN": 0.0, "HSE06": 0.0}, "mean_barrier_eV": {"r²SCAN": 0.88, "r²SCAN+rVV10": 0.89, "PBEsol": 0.84, "HSE06": 0.87, "DD-PBE0": 0.86}, "methods_spread_percent_of_r²SCAN's": 6, "methods_agree_on_the_cells'_order": true, "rates": {"about": "log₁₀ of the rate a second of such a move, from each method's mean barrier, with an assumed prefactor of 10¹³ a second, no field, and the film and the charge unchanged. An error of 0.2 eV is 1.5 powers of ten at 400 °C.", "100 °C": {"r²SCAN": 1.1, "r²SCAN+rVV10": 1.0, "PBEsol": 1.7, "HSE06": 1.2, "DD-PBE0": 1.4, "r²SCAN's_slowest_and_fastest_cells": [-2.6, 5.7]}, "400 °C": {"r²SCAN": 6.4, "r²SCAN+rVV10": 6.3, "PBEsol": 6.7, "HSE06": 6.5, "DD-PBE0": 6.6, "r²SCAN's_slowest_and_fastest_cells": [4.4, 9.0]}}, "by_cell": {"cell 1": {"search": "153 pulls and 6 bands met 34 sites and 11 converged saddles, in 4,388 force calls, until nothing was left to try.", "barrier_eV": {"r²SCAN": 0.94, "r²SCAN+rVV10": 0.94, "PBEsol": 0.9, "HSE06": 0.94, "DD-PBE0": 0.93, "RPA on r²SCAN's orbitals, at Γ only, with a screening cutoff of 400 eV": 0.95}, "r²SCAN": {"lowest_site": {"film's_bonds_changed": {"broken": {"Si–O": 2, "Si–N": 1}, "made": {"Si–O": 2, "Si–N": 1}}, "neighbours_Å": "O 2.22, O 2.37, O 2.46, O 2.61, O 2.69", "guest's_Bader_charge_e": 0.91, "cell's_moment_μB": 0, "film's_strain_energy_eV": 0.22, "atoms_within_3.6_Å_of_the_guest_xyz": "O -0.65 -0.22 2.12; O 0.00 2.09 -1.13; O -1.98 -1.31 -0.64; O 1.48 -2.14 -0.19; O 2.39 1.09 -0.60; Si 1.55 2.06 -1.65; O -1.06 2.84 1.03; O -0.23 -1.71 -2.71; O -0.54 -2.89 1.42; Si 0.36 -3.32 0.17; Si -1.51 -2.29 -1.91; Si -0.96 3.26 -0.52; Si 0.20 -0.64 3.50; Si -2.13 -0.70 2.80"}, "highest_top": {"distance_from_the_lowest_site_Å": 2.2, "film's_bonds_changed_since_then": "none", "neighbours_Å": "O 2.20, O 2.23, O 2.30, O 2.64, N 2.77", "guest's_Bader_charge_e": 0.9, "cell's_moment_μB": 0, "film's_strain_energy_eV": 0.38, "atoms_within_3.6_Å_of_the_guest_xyz": "O 0.28 -1.61 1.48; O -1.53 -1.17 -1.12; O 1.15 1.72 1.00; O 0.45 -0.31 -2.58; Si 0.29 2.75 0.02; N 0.23 2.23 -1.62; O 2.76 -0.88 0.60; Si 1.24 1.11 -2.51; Si -1.08 -0.85 -2.68; O -1.25 2.74 0.51; Si 1.91 -1.51 1.84; O 2.58 0.76 -1.68; Si -2.81 -1.72 -0.26; Si -0.90 -2.73 1.85; H 0.33 -3.43 -0.63; O -3.29 -0.76 0.98"}, "hops": [{"top_eV": 0.94, "neighbours_at_the_top_Å": "O 2.20, O 2.23, O 2.30, O 2.64, N 2.77", "next_site_eV": 0.52, "neighbours_there_Å": "O 2.31, O 2.46, O 2.67, O 2.71, O 2.83", "guest_moves_Å": 5.8, "film's_largest_move_Å": 0.1, "lesser_sites_passed": 1}, {"top_eV": 0.72, "neighbours_at_the_top_Å": "O 2.24, O 2.25, O 2.89", "next_site_eV": 0.55, "neighbours_there_Å": "O 2.31, O 2.36, O 2.45, N 2.57, O 2.59", "guest_moves_Å": 2.6, "film's_largest_move_Å": 1.3}, {"top_eV": 0.89, "neighbours_at_the_top_Å": "O 2.28, N 2.40", "next_site_eV": 0.75, "neighbours_there_Å": "O 2.37, O 2.39, H 2.44, N 2.63, O 2.64, O 2.74", "guest_moves_Å": 3.5, "film's_largest_move_Å": 0.6}, {"top_eV": 0.88, "neighbours_at_the_top_Å": "O 2.27, O 2.71, N 2.72", "next_site_eV": 0.76, "neighbours_there_Å": "O 2.47, O 2.47, O 2.51", "guest_moves_Å": 2.3, "film's_largest_move_Å": 0.5}], "film's_bonds_changed_at_the_end": "none", "lasting_change_in_the_film_eV": 0.0}}, "cell 2": {"search": "47 pulls and 3 bands met 16 sites and 5 converged saddles, in 1,916 force calls, until nothing was left to try.", "barrier_eV": {"r²SCAN": 1.15, "r²SCAN+rVV10": 1.17, "PBEsol": 1.1, "HSE06": 1.13, "DD-PBE0": 1.13}, "r²SCAN": {"lowest_site": {"film's_bonds_changed": "none", "neighbours_Å": "O 2.53, O 2.58, O 2.60, O 2.60, O 2.60, O 2.77, O 2.83, O 2.91", "guest's_Bader_charge_e": 0.92, "cell's_moment_μB": 0, "film's_strain_energy_eV": 0.33, "atoms_within_3.6_Å_of_the_guest_xyz": "O 0.39 -2.44 -0.52; O -0.85 2.13 1.17; O 1.41 -1.30 1.75; O 2.55 -0.35 -0.35; O -1.98 -0.93 -1.41; O 0.44 -0.85 -2.60; O 2.06 1.18 1.54; O -2.16 1.58 -1.15; Si 2.63 -0.32 1.28; Si 0.26 -2.40 -2.15; Si -2.25 2.35 0.27; Si -2.63 0.38 -2.15"}, "highest_top": {"distance_from_the_lowest_site_Å": 3.7, "film's_bonds_changed_since_then": "none", "neighbours_Å": "O 2.23, H 2.39, H 2.40, O 2.78", "guest's_Bader_charge_e": 0.93, "cell's_moment_μB": 0, "film's_strain_energy_eV": 0.29, "atoms_within_3.6_Å_of_the_guest_xyz": "O 0.73 -1.03 -1.84; H -0.77 0.33 2.24; H 0.13 2.32 0.58; O 1.31 1.43 -2.00; H 0.26 1.79 2.37; Si 1.90 -0.03 -2.39; C 0.27 3.13 -0.14; C -0.41 1.12 2.91; N 1.92 -2.64 -0.14; Si 1.16 -2.61 -1.68; O 2.80 1.79 -0.02; Si 1.84 2.66 -1.06"}, "hops": [{"top_eV": 1.15, "neighbours_at_the_top_Å": "O 2.23, H 2.39, H 2.40, O 2.78", "next_site_eV": 0.77, "neighbours_there_Å": "O 2.34, O 2.59, N 2.60, O 2.77", "guest_moves_Å": 5.3, "film's_largest_move_Å": 0.1}, {"top_eV": 1.01, "neighbours_at_the_top_Å": "H 2.25, O 2.27, H 2.29, H 2.48", "next_site_eV": 0.78, "neighbours_there_Å": "N 2.47, O 2.50, H 2.53, O 2.71, O 2.81", "guest_moves_Å": 4.1, "film's_largest_move_Å": 0.3, "lesser_sites_passed": 1}, {"top_eV": 1.15, "neighbours_at_the_top_Å": "H 2.11, H 2.26, O 2.36, N 2.39", "next_site_eV": 0.34, "neighbours_there_Å": "O 2.32, O 2.37, N 2.55", "guest_moves_Å": 5.2, "film's_largest_move_Å": 0.4}], "film's_bonds_changed_at_the_end": "none", "lasting_change_in_the_film_eV": 0.0}}, "cell 3": {"search": "229 pulls and 11 bands met 40 sites and 11 converged saddles, in 4,766 force calls, of which the last 3,680 gained little or nothing.", "barrier_eV": {"r²SCAN": 0.54, "r²SCAN+rVV10": 0.55, "PBEsol": 0.52, "HSE06": 0.53, "DD-PBE0": 0.54}, "r²SCAN": {"lowest_site": {"film's_bonds_changed": "none", "neighbours_Å": "O 2.50, H 2.51, N 2.58, O 2.59, O 2.78, O 2.87", "guest's_Bader_charge_e": 0.92, "cell's_moment_μB": 0, "film's_strain_energy_eV": 0.33, "atoms_within_3.6_Å_of_the_guest_xyz": "O -1.06 2.20 0.54; H 0.42 0.17 2.47; N -2.51 -0.56 0.14; O 2.38 -0.61 -0.83; O 1.62 2.03 0.98; O 1.51 1.68 -1.77; H -2.79 -0.21 -0.77; O 1.38 -2.65 0.14; Si 0.30 3.05 0.84; Si 2.35 0.33 -2.17; Si -2.49 -2.27 0.42; O -2.01 -2.03 1.99; O -1.64 -3.00 -0.79; C 0.45 0.72 3.42"}, "highest_top": {"distance_from_the_lowest_site_Å": 8.8, "film's_bonds_changed_since_then": "none", "neighbours_Å": "H 2.36, N 2.42, O 2.43, O 2.81", "guest's_Bader_charge_e": 0.92, "cell's_moment_μB": 0, "film's_strain_energy_eV": 0.46, "atoms_within_3.6_Å_of_the_guest_xyz": "H -0.41 1.29 1.93; N 0.46 1.78 -1.58; O -0.19 -1.77 1.66; H 0.41 1.15 -2.38; O -2.31 -1.46 0.67; C -1.03 0.84 2.72; Si -1.38 -2.73 1.06; Si -0.72 -0.98 3.07; Si -0.81 2.97 -1.75; O 2.68 -0.94 -2.17; H -1.10 -3.18 -1.22; O 3.15 1.31 -1.07"}, "hops": [{"top_eV": 0.36, "neighbours_at_the_top_Å": "O 2.33, O 2.56, O 2.75", "next_site_eV": 0.09, "neighbours_there_Å": "O 2.26, O 2.29, O 2.35", "guest_moves_Å": 5.7, "film's_largest_move_Å": 0.3, "lesser_sites_passed": 1}, {"top_eV": 0.29, "neighbours_at_the_top_Å": "O 2.17, O 2.23, O 2.23, O 2.39", "next_site_eV": 0.17, "neighbours_there_Å": "O 2.28, O 2.33, O 2.34", "guest_moves_Å": 0.1, "film's_largest_move_Å": 1.0, "lesser_sites_passed": 2}, {"top_eV": 0.37, "neighbours_at_the_top_Å": "O 2.29, O 2.36", "next_site_eV": 0.24, "neighbours_there_Å": "O 2.44, O 2.67, O 2.79, N 2.80", "guest_moves_Å": 3.3, "film's_largest_move_Å": 0.3}, {"top_eV": 0.54, "neighbours_at_the_top_Å": "H 2.36, N 2.42, O 2.43, O 2.81", "next_site_eV": 0.31, "neighbours_there_Å": "O 2.37, O 2.43, O 2.44, O 2.46, N 2.50", "guest_moves_Å": 3.8, "film's_largest_move_Å": 0.4}], "film's_bonds_changed_at_the_end": "none", "lasting_change_in_the_film_eV": 0.1}}}, "run_times": ["further relaxations at one charge, in r²SCAN at the searches' cutoff, in our DFT code, 3 runs (123 atoms): 703 to 990 s each on 8 vCPUs (AMD EPYC, Intel Xeon).", "a stretch of the search for hops, in r²SCAN at the searches' cutoff, in our DFT code, 5 runs (123 atoms): 1,652 to 7,463 s each on 8 vCPUs (AMD EPYC, Intel Xeon).", "single points in r²SCAN, with the search for lower states, in our DFT code, 10 runs (122 to 123 atoms): 86 to 313 s each on 8 vCPUs (AMD EPYC, Intel Xeon).", "single points in r²SCAN, then r²SCAN+rVV10, then PBEsol, with the search for lower states, in our DFT code, 9 runs (123 atoms): 87 to 125 s each on 8 vCPUs (AMD EPYC, Intel Xeon).", "single points in HSE06, then DD-PBE0, with the search for lower states, in our DFT code, 9 runs (123 atoms): 14 to 26 s each on one H200.", "relaxations of the film with the guest taken out, in r²SCAN at the searches' cutoff, in our DFT code, 3 runs (122 atoms): 149 to 214 s each on 4 vCPUs (AMD EPYC, Intel Xeon).", "single point with r²SCAN, then the RPA, in our DFT code, 3 runs (123 atoms): 46 to 47 s each on one H200.", "bands that could complete a lower chain, in r²SCAN at the searches' cutoff, in our DFT code (123 atoms): 37 s on one H100."]}